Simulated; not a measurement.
{"formula": "UCo5", "space_group": "R-3m", "property": "relaxed structure and formation energy", "method": {"name": "r²SCAN", "program": "dft", "known_error": "On compounds of Pa to Cm in our tests, with or without rVV10, it missed over 50 measured formation enthalpies by 0.07 to 0.08 eV per atom and 147 volumes by 2.2% on average. Its competing phases and elements may have used any of our builds. Put on one zero, their energies agreed within 0.13 meV per atom in nine of ten, but about one magnetic run in fifty ended in another state."}, "notes": ["A learned potential took the relaxation's first steps, and DFT finished it. No distortion of lower symmetry was looked for, except any that an order of spins or orbitals brings, so the crystal may be unstable against one.", "The values with spin–orbit coupling rest on a further run, with no atom moved and the spins started along c. All the others leave it out. With Pa to Cm we haven't tested the coupling's effect on the formation energy against measurement, and it can differ much between functionals and between programs.", "The hull is built from a list of measured and predicted phases of these elements, in the same method. Most of those were relaxed by a learned potential and then loosely by DFT, which in a few left the potential's cell as it was.", "In our tests the cohesive energies of 22 transition metals missed by 0.4 eV per atom on average, and a compound carries its elements' errors in proportion.", "In our tests the cohesive energies of Th to Cm missed by up to 1 eV per atom.", "The states at the Fermi level are averaged over about 0.1 eV.", "A label such as U1 counts that element's sites, in the structure's order.", "r²SCAN puts the magnetic metals Cr, Fe and Co too low in energy beside many of their compounds, so one that has been made can seem unstable, most of all where that element is among its competing phases. In our tests, the formation energies of CoSb, Co₂P, Zr₂Co, HfCo₂, FeGe, FeSi and Cr₃Si lay about 0.1 to 0.2 eV per atom above measured ones, but those of Pt's alloys with Cr or Fe (CrPt₃, FePt, FePt₃ and Fe₃Pt) lay about as far below.", "A partly filled 5f shell has several states in r²SCAN, and a calculation can end in one that is up to 0.1 eV per atom above the lowest, with another gap and another ranking of the magnetic orders. In our tests, r²SCAN's volumes for metals with moments on uranium ran from 4% too small to 7% too large.", "The moments on uranium are the spins alone, without the orbital moment, which opposes the spin and is usually as large or larger. The real moments on uranium, and their order, may be quite different, and in many such metals they vanish.", "Uranium has no stable isotope, so this crystal is radioactive.", "DFT can miss strong correlation in the 5f bands of uranium, so the real states at the Fermi level may be quite different.", "r²SCAN can give a metal moments that are too large, or that the real one lacks, and can choose the wrong order."], "caution": "Some of these results are doubtful; see the notes after them.", "structure": {"cell": {"a": 4.747, "c": 36.324}, "sites": [["U", "3a", 0, 0, 0], ["U", "6c", 0, 0, 0.1006], ["Co", "6c", 0, 0, 0.2207], ["Co", "6c", 0, 0, 0.3337], ["Co", "6c", 0, 0, 0.4656], ["Co", "9d", 0.5, 0, 0.5], ["Co", "18h", 0.1647, 0.8353, 0.3902]], "relaxed_in": "r²SCAN", "before_relaxation": {"source": "a calculated one from the Materials Project", "space_group": "R-3m", "cell": {"a": 4.762, "c": 35.858}, "sites": [["U", "3a", 0, 0, 0], ["U", "6c", 0, 0, 0.0995], ["Co", "6c", 0, 0, 0.2215], ["Co", "6c", 0, 0, 0.3325], ["Co", "6c", 0, 0, 0.464], ["Co", "9d", 0.5, 0, 0.5], ["Co", "18h", 0.1638, 0.8362, 0.3903]]}}, "values": {"formation_energy_eV_per_atom": -0.016, "energy_above_hull_meV_per_atom": 35, "cohesive_energy_eV_per_atom": 4.87, "band_gap_eV": 0.0, "states_at_fermi_level_per_eV_per_atom": 0.85, "unenhanced_sommerfeld_coefficient_mJ_per_K2_per_mol_of_atoms": 1.99, "density_g_per_cm3": 11.23, "volume_Å3_per_atom": 13.13, "magnetic_order": "ferrimagnetic", "kind_of_order_is_decided_in_this_method": true, "net_moment_μB_per_formula_unit": 4.91, "formation_energy_with_spin_orbit_eV_per_atom": -0.044, "band_gap_with_spin_orbit_eV": 0.0, "states_at_fermi_level_with_spin_orbit_per_eV_per_atom": 0.94, "dimensions_of_bonding": 3, "is_polar": false, "nearest_neighbours_Å": {"Co–Co": 2.35, "U–Co": 2.74}, "neighbours": {"U1": "18 Co (6 at 2.74 and 12 at 3.15 Å) and 2 U at 3.66 Å", "U2": "15 Co at 2.76 to 2.97 Å and 1 U at 3.66 Å", "Co1": "9 Co (3 at 2.39, 3 at 2.46 and 3 at 2.83 Å) and 3 U at 2.78 Å [icosahedron]", "Co2": "9 Co (3 at 2.46, 3 at 2.50 and 3 at 2.74 Å) and 3 U at 2.74 Å", "Co3": "13 Co at 2.50 to 3.06 Å and 3 U at 2.97 Å", "Co4": "10 Co (4 at 2.37, 2 at 2.39 and 4 at 2.68 Å) and 2 U at 2.76 Å [icosahedron]", "Co5": "8 Co (7 at 2.35 to 2.50 and 1 at 3.06 Å) and 4 U (2 at 2.86 and 2 at 3.15 Å) [distorted icosahedron]"}, "lowest_mixture_of_other_formulas": [{"formula": "U2Co17", "space_group": "R-3m", "share_of_atoms": 0.576, "formation_energy_eV_per_atom": -0.034, "structure_is_by_analogy": true}, {"formula": "UCo3", "space_group": "Pm-3m", "share_of_atoms": 0.424, "formation_energy_eV_per_atom": -0.074, "structure_is_by_analogy": true}], "energy_above_that_mixture_meV_per_atom": 35}, "measured": ["Measured: volume 13.32 Å³/atom (diffraction)."], "notes_on_the_results": {"notes": ["In a separate calculation of its elastic constants at 0 K, a strain lowered the structure's energy, so it came out mechanically unstable. These values are for it undistorted.", "The formation energy is relative to α-U and ferromagnetic fcc Co (lower in r²SCAN than its usual form).", "Learned potentials relaxed some other structures of this formula and put them higher, and DFT didn't calculate them, so one may still be lower. The nearest are in space groups P6/mmm and F-43m, and are estimated to lie about 20 and 55 meV per atom higher.", "The relaxed crystal is itself among the listed phases, one from the Materials Project, and the Materials Project or the COD lists a sample in its space group."]}, "run_times": {"relaxation_and_ground_state": ["r²SCAN single point, 2 runs (18 atoms, spin-polarised): 27 s (49 k-points) and 7.5 min (432 k-points) on 4 vCPUs.", "r²SCAN single point, 4 runs (18 atoms, 169 k-points, spin-polarised, light settings): 5.0 to 6.3 min each on 32 vCPUs (AMD EPYC), summing to 23 min.", "r²SCAN single point, 6 runs (18 atoms, 169 k-points, spin-polarised, light settings): 65 s to 4.7 min each on 16 vCPUs (AMD EPYC), summing to 23 min.", "r²SCAN relaxation, 2 runs (18 atoms, spin-polarised): 2.3 min (169 k-points, 6 steps) and 2.7 min (200 k-points, 8 steps) on 16 vCPUs (AMD EPYC).", "r²SCAN single point (18 atoms, 169 k-points, light settings): 15 s on 4 vCPUs (AMD EPYC).", "r²SCAN single point, 79 runs (18 atoms, spin-polarised): from 7 s to 1.8 min (both of those: 169 k-points, light settings) on 16 vCPUs, summing to 40 min.", "r²SCAN single point with band energies (18 atoms, 432 k-points, bands at 104 k-points, spin-polarised): 17 s on one H100 GPU.", "r²SCAN single point with density of states (18 atoms, 100 k-points, 800-point k-mesh for the density of states, spin-polarised): 6.3 min on 4 vCPUs (Intel Xeon Platinum 8175M).", "r²SCAN+SOC single point with density of states (18 atoms, 100 k-points, 800-point k-mesh for the density of states): 6.5 min on 16 vCPUs (AMD EPYC).", "Together these used 33 vCPU-hours and 17 s of an H100."]}}